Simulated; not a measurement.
{"formula": "Rh2Si", "space_group": "Pnma", "property": "shifts of the vibrations at Γ with pressure", "method": {"name": "harmonic modes at Γ, from force constants by perturbation theory in r²SCAN, in cells with 2% less and more volume, with the shape and atoms relaxed", "program": "The DFT code, with our own scripts for the modes and their slopes", "known_error": "In our only test on a metal, Sb, the slope was nearly twice the measured one, while in 14 insulators without moments, half of 62 measured slopes, all under 10 cm⁻¹ per GPa, were met within 0.4."}, "notes": ["A Grüneisen parameter is −d ln ν/d ln V, and a slope is that times the frequency over the bulk modulus, both at zero pressure and 0 K.", "In our tests, two codes' Grüneisen parameters differed by up to 0.15 for lines above 170 cm⁻¹, and mostly by up to 0.4 for those from 90 to 150, and none under 90 was compared. For a line near 90 cm⁻¹ that pressure softens fast, they were −5.9 and −4.4.", "In our tests on 20 non-magnetic metals in r²SCAN, 1.5 times the k-points along each axis changed the highest line's Grüneisen parameter by 3% or less in 18, and by 10 and 14% in the other two.", "The k-points can move a metal's low modes far: in our tests a denser mesh raised one by half in one metal, and made a large imaginary one real in another."], "caution": "Some of these results are doubtful; see the notes after them.", "values": {"highest_mode_slope_cm-1_per_GPa": 1.7, "highest_mode_gruneisen_parameter": 1.08, "least_gruneisen_parameter_of_modes_from_50_cm-1": 0.86, "modes": [{"frequency_cm-1": 119, "symmetry": "B1u", "allowed_in": "infrared", "gruneisen_parameter": 3.3, "slope_cm-1_per_GPa": 1.7, "kinetic_energy_and_motion": "Rh 86%"}, {"frequency_cm-1": 120, "symmetry": "Au", "allowed_in": "neither Raman nor infrared", "gruneisen_parameter": 2.0, "slope_cm-1_per_GPa": 1.1, "kinetic_energy_and_motion": "Rh 89%"}, {"frequency_cm-1": 122, "symmetry": "B1g", "allowed_in": "Raman", "gruneisen_parameter": 2.9, "slope_cm-1_per_GPa": 1.5, "kinetic_energy_and_motion": "Rh 100%"}, {"frequency_cm-1": 128, "symmetry": "Ag", "allowed_in": "Raman", "gruneisen_parameter": 1.9, "slope_cm-1_per_GPa": 1.1, "kinetic_energy_and_motion": "Rh 94%"}, {"frequency_cm-1": 131, "symmetry": "B3g", "allowed_in": "Raman", "gruneisen_parameter": 3.5, "slope_cm-1_per_GPa": 2.0, "kinetic_energy_and_motion": "Rh 97%"}, {"frequency_cm-1": 135, "symmetry": "Ag", "allowed_in": "Raman", "gruneisen_parameter": 2.8, "slope_cm-1_per_GPa": 1.6, "kinetic_energy_and_motion": "Rh 100%"}, {"frequency_cm-1": 138, "symmetry": "B2g", "allowed_in": "Raman", "gruneisen_parameter": 3.3, "slope_cm-1_per_GPa": 2.0, "kinetic_energy_and_motion": "Rh 98%"}, {"frequency_cm-1": 151, "symmetry": "B2g", "allowed_in": "Raman", "gruneisen_parameter": 2.9, "slope_cm-1_per_GPa": 1.9, "kinetic_energy_and_motion": "Rh 93%"}, {"frequency_cm-1": 153, "symmetry": "B3u", "allowed_in": "infrared", "gruneisen_parameter": 3.4, "slope_cm-1_per_GPa": 2.2, "kinetic_energy_and_motion": "Rh 94%"}, {"frequency_cm-1": 163, "symmetry": "Ag", "allowed_in": "Raman", "gruneisen_parameter": 1.2, "slope_cm-1_per_GPa": 0.8, "kinetic_energy_and_motion": "Rh 74%, Si 26%"}, {"frequency_cm-1": 165, "symmetry": "B3u", "allowed_in": "infrared", "gruneisen_parameter": 1.9, "slope_cm-1_per_GPa": 1.4, "kinetic_energy_and_motion": "Rh 96%"}, {"frequency_cm-1": 172, "symmetry": "B2g", "allowed_in": "Raman", "gruneisen_parameter": 2.02, "slope_cm-1_per_GPa": 1.5, "kinetic_energy_and_motion": "Rh 90%"}, {"frequency_cm-1": 174, "symmetry": "Au", "allowed_in": "neither Raman nor infrared", "gruneisen_parameter": 2.86, "slope_cm-1_per_GPa": 2.1, "kinetic_energy_and_motion": "Rh 99%"}, {"frequency_cm-1": 187, "symmetry": "B3g", "allowed_in": "Raman", "gruneisen_parameter": 1.82, "slope_cm-1_per_GPa": 1.5, "kinetic_energy_and_motion": "Rh 86%"}, {"frequency_cm-1": 190, "symmetry": "B1g", "allowed_in": "Raman", "gruneisen_parameter": 1.45, "slope_cm-1_per_GPa": 1.2, "kinetic_energy_and_motion": "Rh 71%, Si 29%"}, {"frequency_cm-1": 191, "symmetry": "B2u", "allowed_in": "infrared", "gruneisen_parameter": 3.25, "slope_cm-1_per_GPa": 2.7, "kinetic_energy_and_motion": "Rh 99%"}, {"frequency_cm-1": 196, "symmetry": "Ag", "allowed_in": "Raman", "gruneisen_parameter": 1.78, "slope_cm-1_per_GPa": 1.5, "kinetic_energy_and_motion": "Rh 81%, Si 19%"}, {"frequency_cm-1": 207, "symmetry": "B1u", "allowed_in": "infrared", "gruneisen_parameter": 2.68, "slope_cm-1_per_GPa": 2.4, "kinetic_energy_and_motion": "Rh 99%"}, {"frequency_cm-1": 210, "symmetry": "B3u", "allowed_in": "infrared", "gruneisen_parameter": 1.55, "slope_cm-1_per_GPa": 1.4, "kinetic_energy_and_motion": "Rh 88%"}, {"frequency_cm-1": 215, "symmetry": "B1u", "allowed_in": "infrared", "gruneisen_parameter": 3.32, "slope_cm-1_per_GPa": 3.1, "kinetic_energy_and_motion": "Rh 99%"}, {"frequency_cm-1": 222, "symmetry": "B2g", "allowed_in": "Raman", "gruneisen_parameter": 2.94, "slope_cm-1_per_GPa": 2.8, "kinetic_energy_and_motion": "Rh 92%"}, {"frequency_cm-1": 260, "symmetry": "B3u", "allowed_in": "infrared", "gruneisen_parameter": 0.89, "slope_cm-1_per_GPa": 1.0, "kinetic_energy_and_motion": "Si 74%, Rh 26%; stretches Rh–Si"}, {"frequency_cm-1": 279, "symmetry": "B1u", "allowed_in": "infrared", "gruneisen_parameter": 0.86, "slope_cm-1_per_GPa": 1.0, "kinetic_energy_and_motion": "Si 84%, Rh 16%; stretches Rh–Si"}, {"frequency_cm-1": 294, "symmetry": "Ag", "allowed_in": "Raman", "gruneisen_parameter": 1.3, "slope_cm-1_per_GPa": 1.6, "kinetic_energy_and_motion": "Si 63%, Rh 37%; stretches Rh–Si"}, {"frequency_cm-1": 318, "symmetry": "B2g", "allowed_in": "Raman", "gruneisen_parameter": 1.01, "slope_cm-1_per_GPa": 1.4, "kinetic_energy_and_motion": "Si 78%, Rh 22%; stretches Rh–Si"}, {"frequency_cm-1": 321, "symmetry": "B2u", "allowed_in": "infrared", "gruneisen_parameter": 2.36, "slope_cm-1_per_GPa": 3.3, "kinetic_energy_and_motion": "Si 87%; stretches Rh–Si"}, {"frequency_cm-1": 330, "symmetry": "B1g", "allowed_in": "Raman", "gruneisen_parameter": 2.56, "slope_cm-1_per_GPa": 3.6, "kinetic_energy_and_motion": "Si 71%, Rh 29%; stretches Rh–Si"}, {"frequency_cm-1": 333, "symmetry": "Au", "allowed_in": "neither Raman nor infrared", "gruneisen_parameter": 2.32, "slope_cm-1_per_GPa": 3.3, "kinetic_energy_and_motion": "Si 89%; stretches Rh–Si"}, {"frequency_cm-1": 342, "symmetry": "B3g", "allowed_in": "Raman", "gruneisen_parameter": 2.29, "slope_cm-1_per_GPa": 3.4, "kinetic_energy_and_motion": "Si 83%, Rh 17%; stretches Rh–Si"}, {"frequency_cm-1": 353, "symmetry": "Ag", "allowed_in": "Raman", "gruneisen_parameter": 1.16, "slope_cm-1_per_GPa": 1.8, "kinetic_energy_and_motion": "Si 86%; stretches Rh–Si"}, {"frequency_cm-1": 356, "symmetry": "B1u", "allowed_in": "infrared", "gruneisen_parameter": 1.16, "slope_cm-1_per_GPa": 1.8, "kinetic_energy_and_motion": "Si 87%; stretches Rh–Si"}, {"frequency_cm-1": 368, "symmetry": "B2g", "allowed_in": "Raman", "gruneisen_parameter": 1.0, "slope_cm-1_per_GPa": 1.6, "kinetic_energy_and_motion": "Si 95%; stretches Rh–Si"}, {"frequency_cm-1": 368, "symmetry": "B3u", "allowed_in": "infrared", "gruneisen_parameter": 1.08, "slope_cm-1_per_GPa": 1.7, "kinetic_energy_and_motion": "Si 93%; stretches Rh–Si"}], "bulk_modulus_GPa": 232, "percent_change_of_axes_for_1_percent_of_volume": {"a": 0.71, "b": 0.22, "c": 0.07}}, "structure": {"cell": {"a": 5.455, "b": 3.922, "c": 7.364}, "sites": [["Rh", "4c", 0.0269, 0.25, 0.1962], ["Rh", "4c", 0.1588, 0.25, 0.5697], ["Si", "4c", 0.2233, 0.25, 0.8935]], "relaxed_in": "r²SCAN", "starting_structure": "a calculated one from the Materials Project"}, "ground_state": {"method": "r²SCAN", "program": "dft", "energy_above_hull_meV_per_atom": 0, "magnetic_order": "none"}, "notes_on_the_results": {"notes": ["If it's really a metal, free electrons largely hide the infrared lines.", "A separate calculation of its harmonic spectrum, by frozen waves, found no imaginary mode at its own wavevectors."]}, "run_times": {"this_property": ["r²SCAN relaxation in a fixed cell, 8 runs (12 atoms, 540 k-points): from 12 s (2 steps) to 18 s (4 steps) on 16 vCPUs (AMD EPYC), summing to 2.0 min.", "r²SCAN DFPT Γ-point phonons with their ground state, 3 runs (12 atoms, 540 k-points): 19 to 23 min each on 16 vCPUs (AMD EPYC), summing to 61 min.", "Together these used 17 vCPU-hours."]}}